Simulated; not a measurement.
{"formula": "BaCo2P4", "space_group": "I4/mmm", "property": "magnetic ground state among collinear orders", "method": {"name": "r²SCAN", "program": "dft", "known_error": "On metals of V to Ni other than oxides and halides in our tests, it told rightly whether a magnet has a net moment or is an antiferromagnet in 82 of 96, made strong magnets' net moments 14% too large on average, and gave moments to 13 of 22 that have no magnetic order. Its competing phases and elements may have used any of our builds. Put on one zero, their energies agreed within 0.13 meV per atom in nine of ten, but about one magnetic run in fifty ended in another state."}, "notes": ["The moments are spins alone, and a site's is that within a sphere whose radius is about 0.4 of its atom's shortest bond.", "r²SCAN puts the magnetic metals Cr, Fe and Co too low in energy beside many of their compounds, so one that has been made can seem unstable, most of all where that element is among its competing phases.", "Plain r²SCAN's moments in the antiferromagnetic metals that we tested were about right where the measured ones are large, but 1 to 2 μB too high where those are about 2 μB or less. Plain r²SCAN also gives moments, small or large, to many metals that have no magnetic order."], "caution": "Some of these results are doubtful; see the notes after them.", "structure": {"cell": {"a": 6.584, "c": 5.563}, "sites": [["Ba", "2a", 0, 0, 0], ["Co", "4d", 0, 0.5, 0.25], ["P", "8j", 0.2536, 0.5, 0]], "relaxed_in": "r²SCAN", "starting_structure": "a calculated one from the Alexandria database"}, "values": {"magnetic_order": "antiferromagnetic", "kind_of_order_is_decided_in_this_method": false, "net_moment_μB_per_formula_unit": 0.0, "site_moments_μB": {"Co": [0.64, -0.64]}, "list_of_orders": [{"order": "parallel spins", "energy_meV_per_magnetic_atom": 0}, {"order": "the ground state's order (spins opposed in none of the Co–Co pairs at 2.78 Å and half at 4.66 Å)", "energy_meV_per_magnetic_atom": 1.3}, {"order": "spins opposed in none of the Co–Co pairs at 2.78 Å and 3/4 at 4.66 Å", "energy_meV_per_magnetic_atom": 6.6}, {"order": "spins opposed in none of the Co–Co pairs at 2.78 Å and all at 4.66 Å (0.4 μB on Co)", "energy_meV_per_magnetic_atom": 15.0}]}, "ground_state": {"method": "r²SCAN", "program": "dft", "energy_above_hull_meV_per_atom": 69}, "notes_on_the_results": {"notes": ["By their coarse meshes of k-points, the list's energies can be several meV off.", "The magnetic order is undecided, since the lowest states are too close to rank with confidence. One of them has a net moment of 1.0 μB per formula unit, and the values are for another. Spins are parallel out to 2.78 Å, and opposed in half of the Co–Co pairs at 4.66 Å and in half at 5.42 Å. The spins form alternating (110) layers, 4.7 Å apart.", "This is the lowest state found from 12 collinear starts. The list's distances and energies, per Co, are from rougher runs with fewer k-points, on the structure relaxed from parallel spins. With the two compared states relaxed and with the full k-points, this state lies 3.4 meV per Co below parallel spins. The list leaves out further states, from +39 up."]}}